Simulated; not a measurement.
{"formula": "Ba4Mg(CN2)4F2", "space_group": "P2_1/c", "property": "relaxed structure and formation energy", "method": {"name": "r²SCAN", "program": "dft", "known_error": "On compounds other than oxides and halides in our tests, it missed measured formation enthalpies by 0.06 eV per atom and volumes by 1.6% on average. Its competing phases and elements may have used any of our builds. Put on one zero, their energies agreed within 0.13 meV per atom in nine of ten, but about one magnetic run in fifty ended in another state."}, "notes": ["A learned potential took the relaxation's first steps, and DFT finished it. No distortion of lower symmetry was looked for, except any that an order of spins or orbitals brings, so the crystal may be unstable against one.", "The hull is built from a list of measured and predicted phases of these elements, in the same method. Most of those were relaxed by a learned potential and then loosely by DFT, which in a few left the potential's cell as it was.", "A label such as Ba1 counts that element's sites, in the structure's order.", "Our list of phases has no other structure of this formula, so none was compared.", "The gap in r²SCAN is typically 20 to 30% too narrow, by our tests."], "structure": {"cell": {"a": 8.393, "b": 8.571, "c": 8.431, "beta": 109.19}, "sites": [["Ba", "4e", 0.2571, 0.1731, 0.7578], ["Ba", "4e", 0.2884, 0.6673, 0.9124], ["Mg", "2a", 0, 0, 0], ["C", "4e", 0.0068, 0.6439, 0.1446], ["C", "4e", 0.4242, 0.0552, 0.1597], ["N", "4e", 0.0014, 0.0427, 0.2555], ["N", "4e", 0.0136, 0.7481, 0.0473], ["N", "4e", 0.2821, 0.0024, 0.0897], ["N", "4e", 0.4362, 0.6122, 0.2674], ["F", "4e", 0.3707, 0.1298, 0.4981]], "relaxed_in": "r²SCAN", "before_relaxation": {"source": "a calculated one from the Materials Project", "space_group": "P2_1/c", "cell": {"a": 8.492, "b": 8.64, "c": 8.557, "beta": 109.07}, "sites": [["Ba", "4e", 0.2561, 0.1712, 0.7569], ["Ba", "4e", 0.289, 0.6672, 0.9128], ["Mg", "2a", 0, 0, 0], ["C", "4e", 0.0052, 0.6454, 0.1457], ["C", "4e", 0.4235, 0.055, 0.1597], ["N", "4e", 0.001, 0.0443, 0.2542], ["N", "4e", 0.0106, 0.7485, 0.0471], ["N", "4e", 0.2828, 0.0009, 0.0895], ["N", "4e", 0.4381, 0.6126, 0.2668], ["F", "4e", 0.3703, 0.1308, 0.4977]]}}, "values": {"formation_energy_eV_per_atom": -1.44, "energy_above_hull_meV_per_atom": 0, "cohesive_energy_eV_per_atom": 5.67, "band_gap_eV": 4.18, "gap_is_direct": false, "least_direct_gap_eV": 4.2, "density_g_per_cm3": 4.47, "volume_Å3_per_atom": 15.07, "magnetic_order": "none", "dimensions_of_bonding": 3, "is_polar": false, "nearest_neighbours_Å": {"C–N": 1.23, "Mg–N": 2.18, "Ba–F": 2.57}, "neighbours": {"Ba1": "2 F at 2.57 and 2.69 Å, 8 N at 2.82 to 3.28 Å and 3 C (1 at 2.97, 1 at 3.04 and 1 at 3.20 Å) [3 more C at 3.37 to 3.40 Å]", "Ba2": "2 F at 2.67 and 2.73 Å, 7 N at 2.76 to 3.26 Å and 1 C at 3.13 Å [1 more C at 3.33 Å]", "Mg": "6 N (2 at 2.18, 2 at 2.19 and 2 at 2.24 Å) [MgN₆ octahedron]", "C1 and C2": "2 N at 1.23 Å (178° apart) and 2 Ba at 2.97 to 3.20 Å", "N1 and N2": "1 C at 1.23 Å, 1 Mg at 2.18 to 2.19 Å and 2 Ba at 2.82 to 2.97 Å", "N3": "1 C at 1.23 Å, 1 Mg at 2.24 Å and 4 Ba at 3.07 to 3.25 Å", "N4": "1 C at 1.23 Å and 3 Ba (1 at 2.76, 1 at 2.86 and 1 at 2.88 Å)", "F": "4 Ba at 2.57 to 2.73 Å"}, "shortest_distances_of_other_pairs_Å": {"Ba–Mg": 3.73}, "lowest_mixture_of_other_formulas": [{"formula": "BaCN2", "space_group": "I4/mcm", "share_of_atoms": 0.632, "formation_energy_eV_per_atom": -0.941, "structure_is_from": "our own calculations"}, {"formula": "MgCN2", "space_group": "R-3m", "share_of_atoms": 0.21, "formation_energy_eV_per_atom": -0.754, "structure_is_from": "the Materials Project"}, {"formula": "BaF2", "space_group": "Fm-3m", "share_of_atoms": 0.158, "formation_energy_eV_per_atom": -4.183, "structure_is_from": "the Materials Project"}], "energy_above_that_mixture_meV_per_atom": -26}, "notes_on_the_results": {"notes": ["Through its 8 N and 2 F, Ba1 shares faces with 4 Ba and 2 Mg, edges with 4 Ba, and corners with 8 Ba. Through its 7 N and 2 F, Ba2 shares faces with 4 Ba and 1 Mg, edges with 5 Ba and 1 Mg, and corners with 4 Ba. Through its 6 N, Mg shares faces with 6 Ba, and edges with 2 Ba. That count leaves out C.", "The formation energy is relative to bcc Ba, hcp Mg, graphite, N₂ molecules and F₂ molecules.", "The relaxed crystal is itself among the listed phases, one from the Materials Project, and the Materials Project or the COD lists a sample in its space group.", "No moments survive from a start with parallel spins.", "The band gap is indirect, from Γ to a point near k = (0.23, 0, −0.12). At their nearest, the two edges' k-points lie 0.18 Å⁻¹ apart. The least direct gap lies at Γ. Here k is in the reciprocal axes of the conventional cell."]}, "run_times": {"relaxation_and_ground_state": ["The learned potential PET-MAD, first guess at the structure, which DFT may not use (38 atoms): 17 s on 4 vCPUs (AMD EPYC).", "r²SCAN single point, 2 runs (38 atoms): 14 s (3×3×3 k-mesh, spin-polarised) and 18 s (72 k-points) on 16 vCPUs (AMD EPYC).", "r²SCAN relaxation (38 atoms, 3×3×3 k-mesh, 6 steps): 15 s on 16 vCPUs (AMD EPYC).", "r²SCAN single point with band energies, 2 runs (38 atoms, 3×3×3 k-mesh): 13 s (bands at 15 k-points) and 65 s (bands at 68 k-points) on 16 vCPUs.", "Together these used 34 vCPU-minutes."]}}